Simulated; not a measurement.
{"material": "amorphous Si₆₁La₃₀B₉ oxide", "family": "silicate glasses and oxynitrides", "design": {"base": "Si", "second": "La", "second_percent": 30, "third": "B", "third_percent": 9, "fourth": null, "fourth_percent": 0, "nitrogen": 0}, "nominal_atomic_percent": {"B": 3.21, "La": 10.7, "O": 64.35, "Si": 21.75}, "method": "One cell of this glass, which learned potentials quenched from the melt and DFT then relaxed. One cell's values scatter about the glass's. Springs kept the hot anions from pairing. So fast a quench leaves more disorder than a real glass has, and the composition may really crystallise or unmix. VASP then calculated the cells in r²SCAN+rVV10 at one k-point, without spin. A cell counts as relaxed if no force is over 0.15 eV/Å. A learned potential proposes how the ions follow a strain or a field, and directions in which it slides are pinned. That can leave one cell's modulus a fifth too high. The moduli are Voigt's averages, an upper bound. Neighbours are counted within 1.32 times the cation's usual distance to its three nearest anions, and their means are over the cations. The mean bond length averages each kind of bond's median. The formation energy is from the elements' crystals and molecules, whose runs had their own cutoff and k-meshes, with no correction. The electrons' responses are plain r²SCAN's. The spectrum is of independent electrons on a finer mesh, with the empty bands raised by HSE06's shift. Tauc's line is fitted where α is 30,000 to 200,000 per cm, and no gap is given where it ends well below the cells' lowest transitions. The index is at 633 nm, from ε∞ in a finite field, with that spectrum's dispersion.", "check_against_measurements": {"summary": "Against measurements on dense films and bulk glasses of oxides and oxynitrides, this method's mean error, and its root-mean-square error in a change, were: density 1% low and 5% (45 cases); Young's modulus 18% low and 21% (29 cases); index 1% high and 3% (34 cases); dielectric constant κ 3% low and 37% (76 cases); Tauc gap 13% low and 23% (31 cases, and 1 with no value). Over amorphous materials of all sorts, they were 1% high and 2% for 50 bond lengths, and 1% high and 13% for 53 coordination numbers. No formation energy or thermal conductivity was compared.", "properties": {"density": {"bar": "met", "least_change_taken_as_resolved": "12%"}, "Young's modulus": {"bar": "missed, with an error in a change of 21% (23% among films), against a bar of 11% and 64% for predicting no change", "least_change_taken_as_resolved": "26%"}, "refractive index": {"bar": "missed, with an error in a change of 4.1% among films, against a bar of 3.5% and 19% for predicting no change", "least_change_taken_as_resolved": "7%"}, "dielectric constant κ": {"bar": "missed, with an error in a change of 37% (45% among films), against a bar of 15% and 90% for predicting no change", "least_change_taken_as_resolved": "57%"}, "Tauc gap": {"bar": "missed, with an error in a change of 23%, against a bar of 9% and 39% for predicting no change", "least_change_taken_as_resolved": "26%"}, "mean bond length": {"bar": "missed, with an error in a change of 2.7% among films, against a bar of 2% and 22% for predicting no change", "least_change_taken_as_resolved": "4%"}, "mean coordination number": {"bar": "missed, with an error in a change of 13% (15% among films), against a bar of 10% and 69% for predicting no change", "least_change_taken_as_resolved": "17%"}}}, "known_limit": "In the comparison with measurements, five of nine films with much La or Zr had a calculated κ of 1.6 to 1.8 times the measured one, though two of LaLuO₃ had a third too little. So a rise in κ that comes from adding either may not be real.", "atoms_in_the_cell": {"B": 3, "La": 11, "O": 65, "Si": 22}, "density_g_per_cm3": 3.919, "youngs_modulus_gpa": 70.423, "mean_coordination": 4.944, "mean_bond_length_angstrom": 2.024, "formation_energy_ev_per_atom": -3.207, "bulk_modulus_gpa": 53.852, "shear_modulus_gpa": 27.465, "failures": [], "structure_from_the_learned_potential": {"cubic_cell_side_angstrom": 11.096, "positions_angstrom": {"B": [[9.93, 5.487, 9.618], [7.572, 4.037, 3.61], [8.918, 9.002, 9.723]], "La": [[10.379, 5.085, 2.929], [1.803, 7.517, 4.38], [4.488, 4.741, 10.349], [10.439, 7.912, 6.782], [6.57, 7.378, 8.362], [6.015, 2.444, 6.505], [8.446, 1.318, 3.05], [4.42, 9.974, 7.12], [9.95, 0.529, 7.779], [4.494, 2.914, 2.941], [8.155, 7.813, 3.386]], "O": [[2.338, 5.929, 0.215], [7.491, 3.868, 11.036], [8.717, 3.033, 8.727], [4.089, 4.96, 1.706], [4.905, 2.618, 0.496], [3.823, 6.546, 8.945], [1.599, 10.643, 10.486], [10.278, 5.149, 8.301], [3.349, 7.5, 2.26], [5.971, 0.825, 2.906], [1.511, 0.119, 3.302], [0.476, 1.098, 5.56], [10.336, 3.051, 4.17], [9.175, 9.771, 6.208], [3.997, 2.966, 5.366], [1.994, 7.413, 6.776], [3.498, 5.058, 6.794], [10.677, 10.284, 0.837], [6.654, 9.601, 6.969], [1.532, 5.763, 2.677], [8.328, 3.643, 2.597], [9.215, 8.426, 10.931], [4.606, 9.579, 3.365], [2.483, 2.87, 7.622], [10.668, 6.61, 4.698], [0.749, 9.529, 5.187], [4.642, 8.946, 0.731], [5.529, 9.145, 9.308], [3.006, 2.08, 9.979], [3.829, 6.262, 4.536], [6.121, 7.645, 2.555], [5.013, 0.237, 5.306], [5.955, 5.332, 6.11], [4.553, 1.227, 7.878], [1.208, 6.872, 9.087], [8.419, 6.029, 1.437], [6.314, 6.185, 10.669], [6.667, 3.257, 4.249], [3.213, 0.946, 1.462], [0.654, 7.903, 0.356], [7.845, 5.348, 4.16], [8.793, 8.246, 8.623], [8.67, 0.937, 0.861], [1.414, 3.766, 5.503], [10.003, 10.983, 3.807], [10.71, 1.066, 9.821], [7.813, 0.851, 6.251], [7.13, 10.071, 4.385], [10.437, 2.917, 6.846], [0.2, 9.707, 8.317], [8.659, 10.383, 9.653], [8.281, 4.406, 6.584], [2.171, 2.707, 2.997], [4.788, 7.552, 6.69], [0.687, 1.478, 1.122], [2.214, 0.269, 8.068], [2.733, 8.947, 8.747], [7.193, 1.393, 9.843], [10.113, 8.147, 2.341], [8.009, 7.048, 6.118], [10.85, 5.516, 10.638], [6.779, 10.311, 0.285], [8.63, 5.735, 9.824], [4.509, 0.096, 10.458], [6.12, 3.594, 8.784]], "Si": [[4.753, 8.379, 2.236], [5.365, 9.852, 10.732], [0.182, 2.71, 5.396], [7.52, 5.588, 5.752], [7.328, 3.0, 9.67], [3.092, 1.614, 8.414], [9.442, 3.937, 7.603], [0.363, 10.904, 4.438], [7.879, 0.246, 10.789], [1.009, 6.574, 10.646], [7.679, 10.333, 5.983], [5.609, 10.754, 3.931], [3.943, 1.412, 0.079], [2.857, 3.671, 6.247], [2.579, 7.329, 8.289], [2.867, 5.982, 1.818], [0.29, 0.379, 11.088], [1.825, 1.341, 2.274], [1.607, 10.114, 8.965], [10.432, 8.707, 0.891], [7.701, 5.522, 0.116], [4.459, 6.132, 5.974]]}}, "structure_relaxed_by_dft": {"cubic_cell_side_angstrom": 11.089, "positions_angstrom": {"B": [[9.887, 5.511, 9.594], [7.567, 4.071, 3.594], [8.927, 8.994, 9.748]], "La": [[10.372, 5.092, 2.946], [1.779, 7.501, 4.353], [4.452, 4.713, 10.322], [10.442, 7.894, 6.8], [6.592, 7.353, 8.366], [6.029, 2.464, 6.497], [8.427, 1.34, 3.103], [4.459, 10.0, 7.183], [9.928, 0.531, 7.795], [4.502, 2.915, 2.926], [8.091, 7.799, 3.266]], "O": [[2.31, 5.897, 0.191], [7.52, 3.865, 11.041], [8.709, 3.023, 8.718], [4.073, 4.945, 1.683], [4.94, 2.609, 0.492], [3.796, 6.512, 8.935], [1.605, 10.644, 10.495], [10.225, 5.179, 8.267], [3.297, 7.49, 2.222], [5.96, 0.814, 2.922], [1.519, 0.092, 3.291], [0.493, 1.082, 5.559], [10.308, 3.03, 4.177], [9.194, 9.784, 6.221], [4.005, 2.965, 5.361], [2.002, 7.424, 6.746], [3.481, 5.083, 6.744], [10.707, 10.266, 0.876], [6.678, 9.582, 6.97], [1.526, 5.717, 2.663], [8.341, 3.676, 2.596], [9.214, 8.426, 10.97], [4.591, 9.552, 3.363], [2.486, 2.896, 7.618], [10.69, 6.56, 4.722], [0.752, 9.503, 5.172], [4.556, 8.987, 0.718], [5.548, 9.12, 9.315], [3.019, 2.106, 9.979], [3.877, 6.329, 4.507], [6.068, 7.625, 2.455], [5.017, 0.21, 5.323], [5.958, 5.358, 6.128], [4.564, 1.267, 7.876], [1.189, 6.869, 9.045], [8.376, 6.054, 1.441], [6.274, 6.158, 10.653], [6.662, 3.285, 4.233], [3.227, 0.934, 1.447], [0.678, 7.907, 0.327], [7.824, 5.386, 4.152], [8.821, 8.23, 8.65], [8.677, 0.888, 0.921], [1.409, 3.755, 5.487], [9.994, 10.99, 3.799], [10.686, 1.061, 9.836], [7.8, 0.855, 6.201], [7.126, 10.03, 4.371], [10.438, 2.906, 6.848], [0.2, 9.71, 8.328], [8.656, 10.372, 9.681], [8.272, 4.368, 6.546], [2.201, 2.678, 3.018], [4.78, 7.57, 6.718], [0.706, 1.491, 1.127], [2.225, 0.283, 8.085], [2.733, 8.938, 8.749], [7.203, 1.391, 9.879], [10.151, 8.091, 2.357], [8.042, 7.032, 6.174], [10.812, 5.533, 10.612], [6.763, 10.287, 0.313], [8.587, 5.763, 9.809], [4.522, 0.111, 10.411], [6.125, 3.596, 8.786]], "Si": [[4.692, 8.378, 2.204], [5.352, 9.848, 10.725], [0.179, 2.691, 5.396], [7.528, 5.594, 5.757], [7.331, 2.994, 9.68], [3.095, 1.638, 8.41], [9.431, 3.925, 7.59], [0.366, 10.885, 4.432], [7.878, 0.235, 10.824], [0.994, 6.567, 10.606], [7.689, 10.314, 5.966], [5.598, 10.722, 3.939], [3.961, 1.414, 0.072], [2.855, 3.679, 6.227], [2.576, 7.326, 8.265], [2.844, 5.962, 1.786], [0.29, 0.379, 0.014], [1.845, 1.321, 2.276], [1.612, 10.115, 8.973], [10.457, 8.69, 0.911], [7.67, 5.523, 0.113], [4.462, 6.166, 5.964]]}}, "run_times": ["melt and quench on the learned potential PET-MAD-S 1.6 (with VASP's single points, to correct its pressure), 6 runs (101 atoms): 3,577 to 8,761 s each on 4 vCPUs (AMD EPYC, Intel Xeon).", "r²SCAN+rVV10 relaxation in VASP, 6 runs (101 atoms): 383 to 1,418 s each on 16 vCPUs (AMD EPYC, Intel Xeon).", "r²SCAN response to a field in VASP, 4 runs (101 atoms): 1,024 to 3,179 s each on 16 vCPUs (AMD EPYC, Intel Xeon).", "r²SCAN+rVV10 force constants in VASP, 4 runs (101 atoms): 665 to 795 s each on 16 vCPUs (AMD EPYC, Intel Xeon).", "r²SCAN+rVV10 elastic constants in VASP, 6 runs (101 atoms): 1,046 to 1,661 s each on 16 vCPUs (AMD EPYC).", "HSE06 levels in VASP, 4 runs (101 atoms): 204 to 375 s each on 16 vCPUs (AMD EPYC, Intel Xeon).", "r²SCAN optical spectrum in VASP, 4 runs (101 atoms): 511 to 825 s each on 16 vCPUs (Intel Xeon).", "r²SCAN response to a field in VASP (again, by damped steps, as the Born charges had missed their sum rule) (101 atoms): 3,005 s on 16 vCPUs (AMD EPYC)."]}